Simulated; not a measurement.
{"formula": "La2CoPt", "space_group": "Amm2", "property": "electric field gradients and quadrupole couplings", "method": {"name": "r²SCAN", "program": "dft", "known_error": "These runs use the DFT code's usual PAW data, as the ground state did."}, "notes": ["The gradients are for atoms at rest. Vzz is the tensor's principal value of largest size. A coupling is the size of eQVzz/h, for the isotope's tabulated quadrupole moment Q (Stone, IAEA, INDC(NDS)-0833, 2021). A site's number counts its element's sites in the structure's order.", "Spin–orbit coupling is left out, which can move the gradients at and beside Pt. In our tests it moved some heavy elements' by next to nothing, and Bi's in Bi₂Se₃ by over half.", "We haven't compared a gradient at Pt with measurement, so the known error doesn't cover it.", "The gradients are those of the magnetic state, whose order, uneven filling of the orbitals or slight distortion can give a site a gradient or an asymmetry that the structure's symmetry forbids. Where it makes a site's atoms differ, the largest is given. An NQR line leaves out the hyperfine field of that order, which would split it.", "The remaining notes are on the crystal's structure and ground state.", "r²SCAN puts the magnetic metals Cr, Fe and Co too low in energy beside many of their compounds, so one that has been made can seem unstable, most of all where that element is among its competing phases.", "r²SCAN can give a metal moments that are too large, or that the real one lacks, and can choose the wrong order."], "caution": "Some of these results are doubtful; see the notes after them.", "values": {"sites": {"La1": {"Vzz_1e21_V_per_m2": 4.69, "asymmetry": 0.34, "isotope": "139La", "quadrupole_coupling_size_MHz": 23.4, "highest_NQR_line_MHz": 4.95}, "La2": {"Vzz_1e21_V_per_m2": -1.67, "asymmetry": 0.79, "isotope": "139La", "quadrupole_coupling_size_MHz": 8.32, "highest_NQR_line_MHz": 1.67}, "Co": {"Vzz_1e21_V_per_m2": 5.06, "asymmetry": 0.07, "isotope": "59Co", "quadrupole_coupling_size_MHz": 51.4, "highest_NQR_line_MHz": 11.0}, "Pt": {"Vzz_1e21_V_per_m2": 18.0, "asymmetry": 0.91, "Vzz_axis": "along b"}}}, "structure": {"cell": {"a": 4.495, "b": 3.959, "c": 10.876}, "sites": [["La", "2a", 0, 0, 0], ["La", "2b", 0.5, 0, 0.2802], ["Co", "2a", 0, 0, 0.7265], ["Pt", "2b", 0.5, 0, 0.5662]], "relaxed_in": "r²SCAN", "starting_structure": "a calculated one from the Open Quantum Materials Database"}, "ground_state": {"method": "r²SCAN", "program": "dft", "energy_above_hull_meV_per_atom": 132, "magnetic_order": "antiferromagnetic"}, "notes_on_the_results": {"notes": ["By Löwdin's projections in the DFT code, Pt's d orbitals hold 9.02 electrons, and dxy + dx²−y² − (dxz + dyz)/2 − dz² is −0.03, with z along the axis of Vzz. These counts move charge from anions to cations, so they compare only between sites with like neighbours, and to about 0.03 electron. A positive imbalance makes Vzz more positive, but uneven p orbitals, which aren't counted, often outweigh it.", "The gradient at Pt is what is left of large parts that cancel.", "At La1, La2 and Co, a coarser mesh of k-points may change the gradient by up to a quarter, or by 0.04 × 10²¹ V/m² where it is small.", "Where the asymmetry is near 1, Vzz's sign and axis say little."]}, "run_times": {"this_property": ["r²SCAN single point with electric field gradients (8 atoms, 2,160 k-points, spin-polarised): 3.2 min on 16 vCPUs (Intel Xeon).", "r²SCAN single point with electric field gradients on a coarser k-mesh as a check (8 atoms, 1,029 k-points, spin-polarised): 2.4 min on 16 vCPUs (Intel Xeon).", "r²SCAN single point (8 atoms, 432 k-points, spin-polarised): 48 s on 16 vCPUs (AMD EPYC).", "Together these used 1.7 vCPU-hours."]}}